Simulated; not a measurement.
{"formula": "Ba6Ag2Zn", "space_group": "Fmmm", "property": "orbital make-up of the electronic states", "method": {"name": "r²SCAN+rVV10, with Löwdin's projections of the states", "program": "our DFT code", "known_error": "In our tests on 61 crystals, our DFT code and VASP agreed within 0.05 eV on a centre and 1 point on a share nine times in ten, but another choice of orbitals often changes a share by 10 to 60% of itself, and typically moves a centre by 0.1 eV, or by 0.3 for an early metal's d and 0.7 for a metal's p."}, "notes": ["Our DFT code projects the states on free atoms' orbitals, made orthogonal by Löwdin's method, and our own script averages over energy, so counts and shares are approximate.", "A shell's centre is the mean energy of the middle 80% of its filled states, over all its element's atoms, and its marks are the means around their 10% and 90% points. Its count includes its share of the bonds, so a formally empty shell has one too.", "In our tests against measurement (in arXiv:1505.05245 and arXiv:2007.11150), r²SCAN put the d states of Zn and Cd 1.6 to 3.2 eV too high.", "Energies are from the Fermi level, and states are counted down to −12 eV, or −17 for Ba 5p and Zn 3d. A shell may have gaps between its marks, so its centre is a mean and needn't be a level. Weight in a distant band can pull a mark far out, and the centre too.", "Densities of states are of both spins, and are converged to about 5%, except beside narrow peaks and in dips. Those at the Fermi level are averaged over about 0.1 eV, so beside a steep edge they take in its tail.", "The rest of the states lies in shells that aren't named, such as most elements' outer s, or in no orbital, as between the atoms. Most metals' empty p shells aren't projected on, so their neighbours' counts and shares take in part of that weight.", "The empty d shell of Ba is projected on for the shares, and not for the counts.", "The d shell of Ba is wide enough to take in part of the neighbours' states, so its weight at the Fermi level can be too high.", "These states are calculated without spin–orbit coupling, which would split Ba 5p."], "structure": {"cell": {"a": 5.793, "b": 15.142, "c": 17.406}, "sites": [["Ba", "8h", 0, 0.3737, 0], ["Ba", "16m", 0, 0.1263, 0.1664], ["Ag", "8i", 0, 0, 0.3351], ["Zn", "4a", 0, 0, 0]], "relaxed_in": "r²SCAN+rVV10", "starting_structure": "a calculated one from the Alexandria database"}, "values": {"filled_shells": {"Ba 5p": {"electrons_per_atom": 6.0, "centre_eV": -14.41, "lower_mark_eV": -14.7, "upper_mark_eV": -14.1}, "Ag 4d": {"electrons_per_atom": 9.9, "centre_eV": -4.85, "lower_mark_eV": -4.9, "upper_mark_eV": -4.7}, "Zn 3d": {"electrons_per_atom": 10.0, "centre_eV": -7.15, "lower_mark_eV": -7.2, "upper_mark_eV": -7.1}}, "states_at_the_fermi_level_per_eV_per_atom": 0.97, "mean_states_per_eV_per_atom_in_ranges_from_the_fermi_level": {"−1.5 to 0 eV": 0.71, "−0.3 to 0 eV": 0.81, "0 to 0.3 eV": 1.04, "0 to 1.5 eV": 1.16}, "shares_at_the_fermi_level_percent": {"Ba 5d": 73, "Ag 4d": 1, "the rest": 26}, "states_at_the_fermi_level_per_eV_per_atom_of_its_element": {"Ba 5d": 1.06, "Ag 4d": 0.043, "Zn 3d": 0.008}}, "ground_state": {"method": "r²SCAN+rVV10", "program": "our DFT code", "energy_above_hull_meV_per_atom": 3, "magnetic_order": "none"}, "notes_on_the_results": {"notes": ["Within 1.5 eV of the Fermi level the density of states, per eV and atom and averaged over about 0.1 eV, is highest (1.63) at +0.85 eV. Within 1.5 eV of the Fermi level it is lowest (0.12) at the lower end of that range."]}, "run_times": {"this_property": ["Our DFT code, r²SCAN+rVV10 single point with density of states, 2 runs (9 atoms, 7×7×7 k-mesh, 13×13×13 k-mesh for the density of states): 61 to 63 s each on 16 vCPUs (AMD EPYC).", "Of these, the runs added for the analysis of the shells (methods run: r²SCAN+rVV10) used 16 vCPU-minutes.", "Of these, the runs added for the analysis of the Fermi level (methods run: r²SCAN+rVV10) used 17 vCPU-minutes.", "A calculation may also rest on runs that weren't added for it."]}}